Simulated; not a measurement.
{"material": "monolayer PdSe₂ on Cu(111)", "family": "contacts to monolayer semiconductors", "design": {"channel": "PdSe2", "contact": "Cu", "face": null}, "system": "monolayer PdSe₂ on Cu(111)", "channel": "PdSe₂", "contact": "Cu", "contact_structure": "fcc", "contact_face": "(111)", "method": "One unstrained sheet on a slab of the contact, relaxed in r²SCAN+rVV10 by our DFT code, with 0.1 eV of Gaussian smearing, from a structure that the learned potential PET-MAD had chosen and relaxed. The free sheet's HSE06 band edges, with spin–orbit shifts from r²SCAN in VASP, are placed by the electrostatic potential at the sheet's innermost atoms. The values are the cells' weighted mean.", "check_against_measurements": {"summary": "Against published spectra of 18 monolayers on clean conductors (such as those of Bruix et al.), hole barriers were 0.20 eV off (root mean square, and 0.64 at worst), and the change from one channel to another 0.13 eV off, while three monolayer transistors' electron barriers (Xing et al. and Liu et al.) were 0.16 to 0.63 eV under the calculated ones. The change from one contact to another is much less sure: in those spectra it was 0.23 eV off, no better than predicting no change (0.20), and in devices, mostly of thicker flakes that were calculated as one sheet, it was 0.34 eV off against 0.42, a gain that rests on one laboratory's series, with only 5 of 14 large calculated changes measured at half their size or more. One more measured contact gave no result, as its relaxation didn't settle. A later comparison, with one spectrum each of MoSSe, WSSe, PtTe₂, phosphorene, arsenene and PbI₂ (such as that of Sakano et al.), was worse: their hole barriers were 0.38 eV off (0.73 for phosphorene), and a change of channel 0.41 eV, against 0.73 for predicting none. Beyond those, only the dichalcogenides of Mo and W, PtSe₂, InSe and GaSe were compared. The other properties, the metallic compounds and most of the other contacts weren't.", "properties": {"electron barrier": {"bar": "missed, with an error of 0.23 eV in a change of contact in spectra, against 0.20 for predicting no change, though it met the bar in devices and, over all the spectra, for a change of channel", "least_change_taken_as_resolved": "0.45 eV"}, "hole barrier": {"bar": "missed, with an error of 0.23 eV in a change of contact in spectra, against 0.20 for predicting no change, though it met the bar in devices and, over all the spectra, for a change of channel", "least_change_taken_as_resolved": "0.45 eV"}}, "failed": {"a barrier's change between two contacts, against spectra": "an error in a change of 0.23 eV, against a bar of 0.40 and 0.20 for predicting no change, though it beat that against devices"}}, "limits": "This is an ideal, clean and static contact to an undoped sheet, unlike a metal that is evaporated straight onto one. The free sheet's edges are moved rigidly, which leaves out the contact's screening of the gap and the mixing of their states. Barriers read from transistors can be far lower. Only pure Fe, Co and Ni have spin, and no charge density wave is looked for, though a contact's free top layer can relax into one. The sheet can shift one thin slab's work function by up to about 0.3 eV.", "caution": "Some of these results are doubtful; see the notes after them.", "definitions": "The electron barrier is the sheet's conduction edge less the Fermi level, and the hole barrier the Fermi level less its valence edge. The spacing is between the two facing planes of atoms. The work of separation parts the two without letting either relax.", "free_sheet": {"structure": "pentagonal", "lattice_A": [5.642, 5.847], "ionisation_energy_eV": 5.971, "electron_affinity_eV": 3.726}, "values": {"electron_barrier_eV": 0.907, "hole_barrier_eV": 1.338, "work_function_of_slab_underside_eV": 4.949, "vacuum_level_change_on_adding_sheet_eV": 0.076, "rigid_work_of_separation_J_per_m2": 1.892, "spacing_between_outer_planes_A": 2.111}, "cells": [{"contact_thickness": "5 planes", "contact_strains": [0.0308, -0.0287], "area_A2": 131.93, "weight": 0.5, "values": {"electron_barrier_eV": 0.905, "hole_barrier_eV": 1.34, "work_function_of_slab_underside_eV": 4.946, "vacuum_level_change_on_adding_sheet_eV": 0.077, "rigid_work_of_separation_J_per_m2": 1.88, "spacing_between_outer_planes_A": 2.111}, "largest_force_eV_per_A": 0.016, "structure_from_learned_potential": {"cell_A": [[-11.283, 0.0, 0.0], [-5.642, -11.693, 0.0], [0.0, 0.0, 26.596]], "symbols": ["Se", "Se", "Pd", "Pd", "Se", "Se", "Se", "Se", "Pd", "Pd", "Se", "Se", "Se", "Se", "Pd", "Pd", "Se", "Se", "Se", "Se", "Pd", "Pd", "Se", "Se", "Cu", "Cu", "Cu", "Cu", "Cu", "Cu", "Cu", "Cu", "Cu", "Cu", "Cu", "Cu", "Cu", "Cu", "Cu", "Cu", "Cu", "Cu", "Cu", "Cu", "Cu", "Cu", "Cu", "Cu", "Cu", "Cu", "Cu", "Cu", "Cu", "Cu", "Cu", "Cu", "Cu", "Cu", "Cu", "Cu", "Cu", "Cu", "Cu", "Cu", "Cu", "Cu", "Cu", "Cu", "Cu", "Cu", "Cu", "Cu", "Cu", "Cu", "Cu", "Cu", "Cu", "Cu", "Cu", "Cu", "Cu", "Cu", "Cu", "Cu", "Cu", "Cu", "Cu", "Cu", "Cu", "Cu", "Cu", "Cu", "Cu", "Cu", "Cu", "Cu", "Cu", "Cu", "Cu", "Cu", "Cu", "Cu", "Cu", "Cu", "Cu", "Cu", "Cu", "Cu", "Cu", "Cu", "Cu", "Cu", "Cu", "Cu", "Cu", "Cu", "Cu", "Cu", "Cu", "Cu", "Cu", "Cu", "Cu", "Cu", "Cu", "Cu", "Cu", "Cu", "Cu", "Cu", "Cu", "Cu", "Cu", "Cu", "Cu", "Cu", "Cu", "Cu", "Cu", "Cu", "Cu", "Cu", "Cu", "Cu"], "positions_A": [[-20.057, -7.954, 18.846], [-18.519, -4.933, 18.859], [-17.953, -7.117, 17.988], [-14.947, -4.321, 17.717], [-17.249, -3.487, 17.344], [-15.758, -6.552, 17.104], [-13.806, -7.955, 19.596], [-13.269, -5.565, 19.025], [-12.251, -7.36, 17.766], [-9.334, -4.202, 17.847], [-11.622, -3.607, 17.216], [-9.977, -6.485, 17.291], [-14.151, -2.187, 18.667], [-12.768, 0.848, 18.729], [-12.118, -1.236, 17.65], [-9.156, 1.739, 18.393], [-11.352, 2.401, 17.582], [-9.777, -0.414, 17.354], [-8.836, -2.068, 18.906], [-7.075, 0.845, 19.275], [-6.618, -1.332, 18.262], [-3.611, 1.582, 17.816], [-5.977, 2.034, 17.22], [-4.385, -0.705, 17.543], [0.031, -0.026, 15.194], [-2.036, -1.475, 15.192], [-13.127, -3.934, 15.258], [-4.378, -0.544, 15.174], [-4.139, -2.958, 15.208], [-3.905, -5.347, 15.139], [-14.951, -7.824, 15.204], [-6.537, -1.948, 15.219], [-6.343, -4.395, 15.162], [-6.082, -6.826, 15.22], [-5.833, -9.297, 15.197], [-8.833, -0.971, 15.201], [-8.648, -3.428, 15.211], [-8.42, -5.879, 15.267], [-8.161, -8.309, 15.233], [-7.933, -10.738, 15.241], [-10.975, -2.428, 15.191], [-10.753, -4.859, 15.19], [-10.546, -7.345, 15.156], [-10.214, -9.772, 15.171], [-12.85, -6.362, 15.218], [-12.661, -8.773, 15.194], [-12.381, -11.212, 15.242], [-14.742, -10.234, 15.199], [-15.436, -11.531, 13.159], [-11.91, -1.299, 13.159], [-11.675, -3.735, 13.159], [-2.978, -0.325, 13.159], [-2.742, -2.761, 13.159], [-13.79, -5.197, 13.159], [-13.555, -7.633, 13.159], [-5.093, -1.786, 13.159], [-4.858, -4.222, 13.159], [-4.623, -6.659, 13.159], [-15.671, -9.095, 13.159], [-7.444, -0.812, 13.159], [-7.209, -3.248, 13.159], [-6.974, -5.684, 13.159], [-6.738, -8.12, 13.159], [-6.504, -10.556, 13.159], [-9.559, -2.274, 13.159], [-9.324, -4.71, 13.159], [-9.089, -7.146, 13.159], [-8.854, -9.582, 13.159], [-11.44, -6.171, 13.159], [-11.205, -8.607, 13.159], [-10.97, -11.044, 13.159], [-13.32, -10.069, 13.159], [-13.947, -11.368, 11.102], [-10.421, -1.137, 11.102], [-10.186, -3.573, 11.102], [-1.489, -0.162, 11.102], [-12.537, -2.598, 11.102], [-12.302, -5.034, 11.102], [-12.067, -7.471, 11.102], [-3.604, -1.624, 11.102], [-3.369, -4.06, 11.102], [-14.417, -6.496, 11.102], [-14.182, -8.932, 11.102], [-5.955, -0.65, 11.102], [-5.72, -3.086, 11.102], [-5.485, -5.522, 11.102], [-5.25, -7.958, 11.102], [-16.298, -10.394, 11.102], [-8.071, -2.111, 11.102], [-7.836, -4.547, 11.102], [-7.6, -6.983, 11.102], [-7.365, -9.419, 11.102], [-9.951, -6.009, 11.102], [-9.716, -8.445, 11.102], [-9.481, -10.881, 11.102], [-11.832, -9.907, 11.102], [-12.458, -11.206, 9.044], [-8.932, -0.974, 9.044], [-8.697, -3.41, 9.044], [0.0, 0.0, 9.044], [-11.048, -2.436, 9.044], [-10.813, -4.872, 9.044], [-10.578, -7.308, 9.044], [-2.116, -1.462, 9.044], [-13.164, -3.898, 9.044], [-12.929, -6.334, 9.044], [-12.694, -8.77, 9.044], [-4.466, -0.487, 9.044], [-4.231, -2.923, 9.044], [-3.996, -5.359, 9.044], [-15.044, -7.795, 9.044], [-14.809, -10.232, 9.044], [-6.582, -1.949, 9.044], [-6.347, -4.385, 9.044], [-6.112, -6.821, 9.044], [-5.877, -9.257, 9.044], [-8.462, -5.847, 9.044], [-8.227, -8.283, 9.044], [-7.992, -10.719, 9.044], [-10.343, -9.744, 9.044], [-10.97, -11.044, 7.0], [-7.444, -0.812, 7.0], [-7.209, -3.248, 7.0], [-15.436, -11.531, 7.0], [-9.559, -2.274, 7.0], [-9.324, -4.71, 7.0], [-9.089, -7.146, 7.0], [-0.627, -1.299, 7.0], [-11.675, -3.735, 7.0], [-11.44, -6.171, 7.0], [-11.205, -8.607, 7.0], [-2.978, -0.325, 7.0], [-2.742, -2.761, 7.0], [-13.79, -5.197, 7.0], [-13.555, -7.633, 7.0], [-13.32, -10.069, 7.0], [-5.093, -1.786, 7.0], [-4.858, -4.222, 7.0], [-4.623, -6.659, 7.0], [-15.671, -9.095, 7.0], [-6.974, -5.684, 7.0], [-6.738, -8.12, 7.0], [-6.504, -10.556, 7.0], [-8.854, -9.582, 7.0]]}, "structure_after_dft": {"cell_A": [[-11.283, 0.0, 0.0], [-5.642, -11.693, 0.0], [0.0, 0.0, 26.596]], "symbols": ["Se", "Se", "Pd", "Pd", "Se", "Se", "Se", "Se", "Pd", "Pd", "Se", "Se", "Se", "Se", "Pd", "Pd", "Se", "Se", "Se", "Se", "Pd", "Pd", "Se", "Se", "Cu", "Cu", "Cu", "Cu", "Cu", "Cu", "Cu", "Cu", "Cu", "Cu", "Cu", "Cu", "Cu", "Cu", "Cu", "Cu", "Cu", "Cu", "Cu", "Cu", "Cu", "Cu", "Cu", "Cu", "Cu", "Cu", "Cu", "Cu", "Cu", "Cu", "Cu", "Cu", "Cu", "Cu", "Cu", "Cu", "Cu", "Cu", "Cu", "Cu", "Cu", "Cu", "Cu", "Cu", "Cu", "Cu", "Cu", "Cu", "Cu", "Cu", "Cu", "Cu", "Cu", "Cu", "Cu", "Cu", "Cu", "Cu", "Cu", "Cu", "Cu", "Cu", "Cu", "Cu", "Cu", "Cu", "Cu", "Cu", "Cu", "Cu", "Cu", "Cu", "Cu", "Cu", "Cu", "Cu", "Cu", "Cu", "Cu", "Cu", "Cu", "Cu", "Cu", "Cu", "Cu", "Cu", "Cu", "Cu", "Cu", "Cu", "Cu", "Cu", "Cu", "Cu", "Cu", "Cu", "Cu", "Cu", "Cu", "Cu", "Cu", "Cu", "Cu", "Cu", "Cu", "Cu", "Cu", "Cu", "Cu", "Cu", "Cu", "Cu", "Cu", "Cu", "Cu", "Cu", "Cu", "Cu", "Cu", "Cu"], "positions_A": [[-19.937, -8.017, 18.91], [-18.423, -4.978, 18.946], [-17.832, -7.152, 18.059], [-14.819, -4.347, 17.665], [-17.16, -3.531, 17.317], [-15.651, -6.593, 17.112], [-13.496, -8.139, 19.469], [-13.184, -5.686, 19.029], [-12.129, -7.371, 17.585], [-9.209, -4.224, 17.856], [-11.506, -3.639, 17.228], [-9.771, -6.517, 17.236], [-14.064, -2.236, 18.657], [-12.698, 0.79, 18.727], [-12.049, -1.264, 17.598], [-9.1, 1.661, 18.355], [-11.287, 2.368, 17.554], [-9.682, -0.492, 17.34], [-8.717, -2.14, 18.995], [-7.235, 0.628, 19.533], [-6.543, -1.366, 18.249], [-3.511, 1.563, 17.795], [-5.898, 1.985, 17.122], [-4.315, -0.703, 17.542], [0.033, -0.023, 15.2], [-2.04, -1.475, 15.185], [-13.116, -3.92, 15.259], [-4.382, -0.547, 15.17], [-4.13, -2.954, 15.224], [-3.914, -5.354, 15.126], [-14.948, -7.835, 15.182], [-6.528, -1.95, 15.225], [-6.344, -4.391, 15.152], [-6.065, -6.821, 15.239], [-5.826, -9.292, 15.186], [-8.826, -0.98, 15.177], [-8.654, -3.426, 15.208], [-8.394, -5.874, 15.225], [-8.151, -8.306, 15.212], [-7.919, -10.741, 15.221], [-10.981, -2.427, 15.183], [-10.754, -4.869, 15.188], [-10.558, -7.343, 15.155], [-10.19, -9.771, 15.153], [-12.858, -6.338, 15.196], [-12.654, -8.77, 15.178], [-12.381, -11.218, 15.239], [-14.745, -10.246, 15.215], [-15.436, -11.531, 13.157], [-11.91, -1.299, 13.157], [-11.675, -3.735, 13.157], [-2.978, -0.325, 13.157], [-2.742, -2.761, 13.157], [-13.79, -5.197, 13.157], [-13.555, -7.633, 13.157], [-5.093, -1.786, 13.157], [-4.858, -4.222, 13.157], [-4.623, -6.659, 13.157], [-15.671, -9.095, 13.157], [-7.444, -0.812, 13.157], [-7.209, -3.248, 13.157], [-6.974, -5.684, 13.157], [-6.738, -8.12, 13.157], [-6.504, -10.556, 13.157], [-9.559, -2.274, 13.157], [-9.324, -4.71, 13.157], [-9.089, -7.146, 13.157], [-8.854, -9.582, 13.157], [-11.44, -6.171, 13.157], [-11.205, -8.607, 13.157], [-10.97, -11.044, 13.157], [-13.32, -10.069, 13.157], [-13.947, -11.368, 11.1], [-10.421, -1.137, 11.1], [-10.186, -3.573, 11.1], [-1.489, -0.162, 11.1], [-12.537, -2.598, 11.1], [-12.302, -5.034, 11.1], [-12.067, -7.471, 11.1], [-3.604, -1.624, 11.1], [-3.369, -4.06, 11.1], [-14.417, -6.496, 11.1], [-14.182, -8.932, 11.1], [-5.955, -0.65, 11.1], [-5.72, -3.086, 11.1], [-5.485, -5.522, 11.1], [-5.25, -7.958, 11.1], [-16.298, -10.394, 11.1], [-8.071, -2.111, 11.1], [-7.836, -4.547, 11.1], [-7.6, -6.983, 11.1], [-7.365, -9.419, 11.1], [-9.951, -6.009, 11.1], [-9.716, -8.445, 11.1], [-9.481, -10.881, 11.1], [-11.832, -9.907, 11.1], [-12.458, -11.206, 9.049], [-8.932, -0.974, 9.049], [-8.697, -3.41, 9.049], [0.0, 0.0, 9.049], [-11.048, -2.436, 9.049], [-10.813, -4.872, 9.049], [-10.578, -7.308, 9.049], [-2.116, -1.462, 9.049], [-13.164, -3.898, 9.049], [-12.929, -6.334, 9.049], [-12.694, -8.77, 9.049], [-4.466, -0.487, 9.049], [-4.231, -2.923, 9.049], [-3.996, -5.359, 9.049], [-15.044, -7.795, 9.049], [-14.809, -10.232, 9.049], [-6.582, -1.949, 9.049], [-6.347, -4.385, 9.049], [-6.112, -6.821, 9.049], [-5.877, -9.257, 9.049], [-8.462, -5.847, 9.049], [-8.227, -8.283, 9.049], [-7.992, -10.719, 9.049], [-10.343, -9.744, 9.049], [-10.97, -11.044, 7.011], [-7.444, -0.812, 7.011], [-7.209, -3.248, 7.011], [-15.436, -11.531, 7.011], [-9.559, -2.274, 7.011], [-9.324, -4.71, 7.011], [-9.089, -7.146, 7.011], [-0.627, -1.299, 7.011], [-11.675, -3.735, 7.011], [-11.44, -6.171, 7.011], [-11.205, -8.607, 7.011], [-2.978, -0.325, 7.011], [-2.742, -2.761, 7.011], [-13.79, -5.197, 7.011], [-13.555, -7.633, 7.011], [-13.32, -10.069, 7.011], [-5.093, -1.786, 7.011], [-4.858, -4.222, 7.011], [-4.623, -6.659, 7.011], [-15.671, -9.095, 7.011], [-6.974, -5.684, 7.011], [-6.738, -8.12, 7.011], [-6.504, -10.556, 7.011], [-8.854, -9.582, 7.011]]}}, {"contact_thickness": "6 planes", "contact_strains": [0.0308, -0.0287], "area_A2": 131.93, "weight": 0.5, "values": {"electron_barrier_eV": 0.909, "hole_barrier_eV": 1.336, "work_function_of_slab_underside_eV": 4.953, "vacuum_level_change_on_adding_sheet_eV": 0.075, "rigid_work_of_separation_J_per_m2": 1.904, "spacing_between_outer_planes_A": 2.111}, "largest_force_eV_per_A": 0.026, "structure_from_learned_potential": {"cell_A": [[-11.283, 0.0, 0.0], [-5.642, -11.693, 0.0], [0.0, 0.0, 28.667]], "symbols": ["Se", "Se", "Pd", "Pd", "Se", "Se", "Se", "Se", "Pd", "Pd", "Se", "Se", "Se", "Se", "Pd", "Pd", "Se", "Se", "Se", "Se", "Pd", "Pd", "Se", "Se", "Cu", "Cu", "Cu", "Cu", "Cu", "Cu", "Cu", "Cu", "Cu", "Cu", "Cu", "Cu", "Cu", "Cu", "Cu", "Cu", "Cu", "Cu", "Cu", "Cu", "Cu", "Cu", "Cu", "Cu", "Cu", "Cu", "Cu", "Cu", "Cu", "Cu", "Cu", "Cu", "Cu", "Cu", "Cu", "Cu", "Cu", "Cu", "Cu", "Cu", "Cu", "Cu", "Cu", "Cu", "Cu", "Cu", "Cu", "Cu", "Cu", "Cu", "Cu", "Cu", "Cu", "Cu", "Cu", "Cu", "Cu", "Cu", "Cu", "Cu", "Cu", "Cu", "Cu", "Cu", "Cu", "Cu", "Cu", "Cu", "Cu", "Cu", "Cu", "Cu", "Cu", "Cu", "Cu", "Cu", "Cu", "Cu", "Cu", "Cu", "Cu", "Cu", "Cu", "Cu", "Cu", "Cu", "Cu", "Cu", "Cu", "Cu", "Cu", "Cu", "Cu", "Cu", "Cu", "Cu", "Cu", "Cu", "Cu", "Cu", "Cu", "Cu", "Cu", "Cu", "Cu", "Cu", "Cu", "Cu", "Cu", "Cu", "Cu", "Cu", "Cu", "Cu", "Cu", "Cu", "Cu", "Cu", "Cu", "Cu", "Cu", "Cu", "Cu", "Cu", "Cu", "Cu", "Cu", "Cu", "Cu", "Cu", "Cu", "Cu", "Cu", "Cu", "Cu", "Cu", "Cu", "Cu", "Cu", "Cu", "Cu", "Cu", "Cu", "Cu"], "positions_A": [[-20.057, -7.95, 20.922], [-18.517, -4.928, 20.933], [-17.951, -7.113, 20.066], [-14.945, -4.32, 19.789], [-17.246, -3.484, 19.415], [-15.758, -6.552, 19.177], [-13.803, -7.952, 21.666], [-13.268, -5.564, 21.098], [-12.246, -7.358, 19.838], [-9.332, -4.199, 19.919], [-11.621, -3.606, 19.286], [-9.972, -6.483, 19.362], [-14.151, -2.186, 20.741], [-12.767, 0.848, 20.805], [-12.119, -1.234, 19.723], [-9.157, 1.74, 20.465], [-11.352, 2.403, 19.658], [-9.778, -0.412, 19.424], [-8.836, -2.064, 20.976], [-7.075, 0.848, 21.344], [-6.618, -1.329, 20.331], [-3.609, 1.584, 19.893], [-5.973, 2.038, 19.292], [-4.382, -0.702, 19.616], [0.031, -0.026, 17.265], [-2.036, -1.475, 17.264], [-13.127, -3.934, 17.33], [-4.378, -0.545, 17.246], [-4.138, -2.959, 17.28], [-3.905, -5.347, 17.211], [-14.952, -7.825, 17.277], [-6.537, -1.949, 17.29], [-6.343, -4.396, 17.234], [-6.081, -6.826, 17.294], [-5.834, -9.297, 17.271], [-8.832, -0.972, 17.273], [-8.647, -3.429, 17.283], [-8.42, -5.879, 17.34], [-8.162, -8.309, 17.305], [-7.933, -10.739, 17.314], [-10.974, -2.428, 17.262], [-10.753, -4.859, 17.262], [-10.547, -7.346, 17.228], [-10.213, -9.773, 17.243], [-12.85, -6.362, 17.29], [-12.662, -8.774, 17.266], [-12.38, -11.213, 17.315], [-14.742, -10.234, 17.271], [-15.436, -11.531, 15.23], [-11.91, -1.299, 15.23], [-11.675, -3.735, 15.23], [-2.978, -0.325, 15.23], [-2.742, -2.761, 15.23], [-13.79, -5.197, 15.23], [-13.555, -7.633, 15.23], [-5.093, -1.786, 15.23], [-4.858, -4.222, 15.23], [-4.623, -6.659, 15.23], [-15.671, -9.095, 15.23], [-7.444, -0.812, 15.23], [-7.209, -3.248, 15.23], [-6.974, -5.684, 15.23], [-6.738, -8.12, 15.23], [-6.504, -10.556, 15.23], [-9.559, -2.274, 15.23], [-9.324, -4.71, 15.23], [-9.089, -7.146, 15.23], [-8.854, -9.582, 15.23], [-11.44, -6.171, 15.23], [-11.205, -8.607, 15.23], [-10.97, -11.044, 15.23], [-13.32, -10.069, 15.23], [-13.947, -11.368, 13.168], [-10.421, -1.137, 13.168], [-10.186, -3.573, 13.168], [-1.489, -0.162, 13.168], [-12.537, -2.598, 13.168], [-12.302, -5.034, 13.168], [-12.067, -7.471, 13.168], [-3.604, -1.624, 13.168], [-3.369, -4.06, 13.168], [-14.417, -6.496, 13.168], [-14.182, -8.932, 13.168], [-5.955, -0.65, 13.168], [-5.72, -3.086, 13.168], [-5.485, -5.522, 13.168], [-5.25, -7.958, 13.168], [-16.298, -10.394, 13.168], [-8.071, -2.111, 13.168], [-7.836, -4.547, 13.168], [-7.6, -6.983, 13.168], [-7.365, -9.419, 13.168], [-9.951, -6.009, 13.168], [-9.716, -8.445, 13.168], [-9.481, -10.881, 13.168], [-11.832, -9.907, 13.168], [-12.458, -11.206, 11.103], [-8.932, -0.974, 11.103], [-8.697, -3.41, 11.103], [0.0, 0.0, 11.103], [-11.048, -2.436, 11.103], [-10.813, -4.872, 11.103], [-10.578, -7.308, 11.103], [-2.116, -1.462, 11.103], [-13.164, -3.898, 11.103], [-12.929, -6.334, 11.103], [-12.694, -8.77, 11.103], [-4.466, -0.487, 11.103], [-4.231, -2.923, 11.103], [-3.996, -5.359, 11.103], [-15.044, -7.795, 11.103], [-14.809, -10.232, 11.103], [-6.582, -1.949, 11.103], [-6.347, -4.385, 11.103], [-6.112, -6.821, 11.103], [-5.877, -9.257, 11.103], [-8.462, -5.847, 11.103], [-8.227, -8.283, 11.103], [-7.992, -10.719, 11.103], [-10.343, -9.744, 11.103], [-10.97, -11.044, 9.044], [-7.444, -0.812, 9.044], [-7.209, -3.248, 9.044], [-15.436, -11.531, 9.044], [-9.559, -2.274, 9.044], [-9.324, -4.71, 9.044], [-9.089, -7.146, 9.044], [-0.627, -1.299, 9.044], [-11.675, -3.735, 9.044], [-11.44, -6.171, 9.044], [-11.205, -8.607, 9.044], [-2.978, -0.325, 9.044], [-2.742, -2.761, 9.044], [-13.79, -5.197, 9.044], [-13.555, -7.633, 9.044], [-13.32, -10.069, 9.044], [-5.093, -1.786, 9.044], [-4.858, -4.222, 9.044], [-4.623, -6.659, 9.044], [-15.671, -9.095, 9.044], [-6.974, -5.684, 9.044], [-6.738, -8.12, 9.044], [-6.504, -10.556, 9.044], [-8.854, -9.582, 9.044], [-9.481, -10.881, 7.0], [-5.955, -0.65, 7.0], [-5.72, -3.086, 7.0], [-13.947, -11.368, 7.0], [-8.071, -2.111, 7.0], [-7.836, -4.547, 7.0], [-7.6, -6.983, 7.0], [-10.421, -1.137, 7.0], [-10.186, -3.573, 7.0], [-9.951, -6.009, 7.0], [-9.716, -8.445, 7.0], [-1.489, -0.162, 7.0], [-12.537, -2.598, 7.0], [-12.302, -5.034, 7.0], [-12.067, -7.471, 7.0], [-11.832, -9.907, 7.0], [-3.604, -1.624, 7.0], [-3.369, -4.06, 7.0], [-14.417, -6.496, 7.0], [-14.182, -8.932, 7.0], [-5.485, -5.522, 7.0], [-5.25, -7.958, 7.0], [-16.298, -10.394, 7.0], [-7.365, -9.419, 7.0]]}, "structure_after_dft": {"cell_A": [[-11.283, 0.0, 0.0], [-5.642, -11.693, 0.0], [0.0, 0.0, 28.667]], "symbols": ["Se", "Se", "Pd", "Pd", "Se", "Se", "Se", "Se", "Pd", "Pd", "Se", "Se", "Se", "Se", "Pd", "Pd", "Se", "Se", "Se", "Se", "Pd", "Pd", "Se", "Se", "Cu", "Cu", "Cu", "Cu", "Cu", "Cu", "Cu", "Cu", "Cu", "Cu", "Cu", "Cu", "Cu", "Cu", "Cu", "Cu", "Cu", "Cu", "Cu", "Cu", "Cu", "Cu", "Cu", "Cu", "Cu", "Cu", "Cu", "Cu", "Cu", "Cu", "Cu", "Cu", "Cu", "Cu", "Cu", "Cu", "Cu", "Cu", "Cu", "Cu", "Cu", "Cu", "Cu", "Cu", "Cu", "Cu", "Cu", "Cu", "Cu", "Cu", "Cu", "Cu", "Cu", "Cu", "Cu", "Cu", "Cu", "Cu", "Cu", "Cu", "Cu", "Cu", "Cu", "Cu", "Cu", "Cu", "Cu", "Cu", "Cu", "Cu", "Cu", "Cu", "Cu", "Cu", "Cu", "Cu", "Cu", "Cu", "Cu", "Cu", "Cu", "Cu", "Cu", "Cu", "Cu", "Cu", "Cu", "Cu", "Cu", "Cu", "Cu", "Cu", "Cu", "Cu", "Cu", "Cu", "Cu", "Cu", "Cu", "Cu", "Cu", "Cu", "Cu", "Cu", "Cu", "Cu", "Cu", "Cu", "Cu", "Cu", "Cu", "Cu", "Cu", "Cu", "Cu", "Cu", "Cu", "Cu", "Cu", "Cu", "Cu", "Cu", "Cu", "Cu", "Cu", "Cu", "Cu", "Cu", "Cu", "Cu", "Cu", "Cu", "Cu", "Cu", "Cu", "Cu", "Cu", "Cu", "Cu", "Cu", "Cu", "Cu", "Cu", "Cu"], "positions_A": [[-19.929, -8.015, 20.981], [-18.432, -4.976, 21.0], [-17.836, -7.145, 20.111], [-14.806, -4.347, 19.725], [-17.151, -3.526, 19.384], [-15.647, -6.589, 19.178], [-13.491, -8.141, 21.548], [-13.2, -5.698, 21.113], [-12.139, -7.37, 19.654], [-9.208, -4.219, 19.901], [-11.509, -3.631, 19.295], [-9.782, -6.516, 19.302], [-14.055, -2.233, 20.712], [-12.693, 0.8, 20.798], [-12.044, -1.254, 19.663], [-9.101, 1.668, 20.428], [-11.284, 2.375, 19.619], [-9.681, -0.474, 19.395], [-8.716, -2.138, 21.045], [-7.241, 0.622, 21.604], [-6.542, -1.362, 20.315], [-3.509, 1.566, 19.866], [-5.899, 1.982, 19.192], [-4.312, -0.7, 19.609], [0.034, -0.021, 17.267], [-2.04, -1.472, 17.249], [-13.114, -3.916, 17.325], [-4.384, -0.547, 17.234], [-4.128, -2.953, 17.289], [-3.914, -5.354, 17.19], [-14.946, -7.833, 17.247], [-6.528, -1.951, 17.292], [-6.344, -4.391, 17.219], [-6.063, -6.82, 17.301], [-5.828, -9.291, 17.25], [-8.826, -0.98, 17.237], [-8.654, -3.425, 17.27], [-8.395, -5.871, 17.294], [-8.153, -8.301, 17.278], [-7.922, -10.738, 17.283], [-10.983, -2.427, 17.248], [-10.754, -4.869, 17.256], [-10.557, -7.341, 17.219], [-10.195, -9.77, 17.218], [-12.857, -6.334, 17.26], [-12.654, -8.767, 17.245], [-12.381, -11.216, 17.306], [-14.747, -10.243, 17.28], [-15.436, -11.531, 15.221], [-11.91, -1.299, 15.221], [-11.675, -3.735, 15.221], [-2.978, -0.325, 15.221], [-2.742, -2.761, 15.221], [-13.79, -5.197, 15.221], [-13.555, -7.633, 15.221], [-5.093, -1.786, 15.221], [-4.858, -4.222, 15.221], [-4.623, -6.659, 15.221], [-15.671, -9.095, 15.221], [-7.444, -0.812, 15.221], [-7.209, -3.248, 15.221], [-6.974, -5.684, 15.221], [-6.738, -8.12, 15.221], [-6.504, -10.556, 15.221], [-9.559, -2.274, 15.221], [-9.324, -4.71, 15.221], [-9.089, -7.146, 15.221], [-8.854, -9.582, 15.221], [-11.44, -6.171, 15.221], [-11.205, -8.607, 15.221], [-10.97, -11.044, 15.221], [-13.32, -10.069, 15.221], [-13.947, -11.368, 13.166], [-10.421, -1.137, 13.166], [-10.186, -3.573, 13.166], [-1.489, -0.162, 13.166], [-12.537, -2.598, 13.166], [-12.302, -5.034, 13.166], [-12.067, -7.471, 13.166], [-3.604, -1.624, 13.166], [-3.369, -4.06, 13.166], [-14.417, -6.496, 13.166], [-14.182, -8.932, 13.166], [-5.955, -0.65, 13.166], [-5.72, -3.086, 13.166], [-5.485, -5.522, 13.166], [-5.25, -7.958, 13.166], [-16.298, -10.394, 13.166], [-8.071, -2.111, 13.166], [-7.836, -4.547, 13.166], [-7.6, -6.983, 13.166], [-7.365, -9.419, 13.166], [-9.951, -6.009, 13.166], [-9.716, -8.445, 13.166], [-9.481, -10.881, 13.166], [-11.832, -9.907, 13.166], [-12.458, -11.206, 11.108], [-8.932, -0.974, 11.108], [-8.697, -3.41, 11.108], [0.0, 0.0, 11.108], [-11.048, -2.436, 11.108], [-10.813, -4.872, 11.108], [-10.578, -7.308, 11.108], [-2.116, -1.462, 11.108], [-13.164, -3.898, 11.108], [-12.929, -6.334, 11.108], [-12.694, -8.77, 11.108], [-4.466, -0.487, 11.108], [-4.231, -2.923, 11.108], [-3.996, -5.359, 11.108], [-15.044, -7.795, 11.108], [-14.809, -10.232, 11.108], [-6.582, -1.949, 11.108], [-6.347, -4.385, 11.108], [-6.112, -6.821, 11.108], [-5.877, -9.257, 11.108], [-8.462, -5.847, 11.108], [-8.227, -8.283, 11.108], [-7.992, -10.719, 11.108], [-10.343, -9.744, 11.108], [-10.97, -11.044, 9.058], [-7.444, -0.812, 9.058], [-7.209, -3.248, 9.058], [-15.436, -11.531, 9.058], [-9.559, -2.274, 9.058], [-9.324, -4.71, 9.058], [-9.089, -7.146, 9.058], [-0.627, -1.299, 9.058], [-11.675, -3.735, 9.058], [-11.44, -6.171, 9.058], [-11.205, -8.607, 9.058], [-2.978, -0.325, 9.058], [-2.742, -2.761, 9.058], [-13.79, -5.197, 9.058], [-13.555, -7.633, 9.058], [-13.32, -10.069, 9.058], [-5.093, -1.786, 9.058], [-4.858, -4.222, 9.058], [-4.623, -6.659, 9.058], [-15.671, -9.095, 9.058], [-6.974, -5.684, 9.058], [-6.738, -8.12, 9.058], [-6.504, -10.556, 9.058], [-8.854, -9.582, 9.058], [-9.481, -10.881, 7.019], [-5.955, -0.65, 7.019], [-5.72, -3.086, 7.019], [-13.947, -11.368, 7.019], [-8.071, -2.111, 7.019], [-7.836, -4.547, 7.019], [-7.6, -6.983, 7.019], [-10.421, -1.137, 7.019], [-10.186, -3.573, 7.019], [-9.951, -6.009, 7.019], [-9.716, -8.445, 7.019], [-1.489, -0.162, 7.019], [-12.537, -2.598, 7.019], [-12.302, -5.034, 7.019], [-12.067, -7.471, 7.019], [-11.832, -9.907, 7.019], [-3.604, -1.624, 7.019], [-3.369, -4.06, 7.019], [-14.417, -6.496, 7.019], [-14.182, -8.932, 7.019], [-5.485, -5.522, 7.019], [-5.25, -7.958, 7.019], [-16.298, -10.394, 7.019], [-7.365, -9.419, 7.019]]}}], "notes_on_the_results": {"notes": ["a bond in the sheet has changed by over 10%, so the barriers only say where the free sheet's edges would lie"]}, "run_times": ["starting structure from the learned potential PET-MAD, 2 runs (144 to 168 atoms): 110 to 141 s each on 16 vCPUs (Intel Xeon).", "r²SCAN+rVV10 relaxation in our DFT code, 2 runs (144 to 168 atoms): 1,993 to 2,929 s each on 60 vCPUs (AMD EPYC).", "r²SCAN+rVV10 single point in our DFT code, 2 runs (144 to 168 atoms): 415 to 1,473 s each on 60 vCPUs (AMD EPYC).", "r²SCAN+rVV10 single points on the whole and its two parts in our DFT code, 2 runs (144 to 168 atoms): 309 to 348 s each on 60 vCPUs (AMD EPYC)."]}